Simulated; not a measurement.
{"formula": "Ba2Ni(OH)6", "space_group": "P2_1/c", "property": "Bader charges", "method": {"name": "r²SCAN+U (U = 2.4 eV on Ni), with Bader's analysis of the density", "program": "our DFT code", "known_error": "In our tests on over 100 crystals, our DFT code's and VASP's mean charges of an element differed by 0.01 e in the median, and by about 0.3 e at most, in perchlorates, where our DFT code's match a calculation with all the electrons."}, "notes": ["A Bader charge is not an oxidation state: in a salt it's usually smaller, and in an alloy it also counts how the atoms share the space.", "Our own script averages the atoms' charges, and gives any maximum of the density on a bond between two like atoms of a non-metal or metalloid to those atoms.", "The remaining notes are on the crystal's structure and ground state.", "In our tests on oxides of divalent Mn or Ni, the gap in r²SCAN with a U was mostly too narrow, by up to 1.8 eV.", "r²SCAN+U can choose the wrong magnetic order, or give one to a crystal that really has none."], "values": {"mean_charges_e": {"Ba": 1.63, "Ni": 1.34, "O": -1.3, "H": 0.53}, "mean_basin_volumes_Å3": {"Ba": 22.8, "Ni": 9.3, "O": 14.8, "H": 2.4}}, "structure": {"cell": {"a": 5.983, "b": 6.26, "c": 10.329, "beta": 125.08}, "sites": [["Ba", "4e", 0.2686, 0.0636, 0.7473], ["Ni", "2a", 0, 0, 0], ["O", "4e", 0.1636, 0.0118, 0.2414], ["O", "4e", 0.2187, 0.7267, 0.0357], ["O", "4e", 0.3415, 0.2056, 0.042], ["H", "4e", 0.2675, 0.1762, 0.4684], ["H", "4e", 0.3194, 0.5801, 0.8075], ["H", "4e", 0.3054, 0.7224, 0.9807]], "relaxed_in": "r²SCAN+U (U = 2.4 eV on Ni)", "starting_structure": "a measured one from the Crystallography Open Database"}, "ground_state": {"method": "r²SCAN+U", "program": "our DFT code", "energy_above_hull_meV_per_atom": 0, "magnetic_order": "antiferromagnetic"}, "run_times": {"this_property": ["Our DFT code, r²SCAN+U single point with Bader charges (30 atoms, 120 k-points, spin-polarised): 59 s on 16 vCPUs (AMD EPYC)."]}}